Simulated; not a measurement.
{"formula": "Li4CoPdO6", "space_group": "C2", "property": "altermagnetism and spin splitting", "method": {"name": "r²SCAN+U (U = 2.3 eV on Co)", "program": "dft", "known_error": "Its classing of a given order agreed with a second analysis for all 137 antiferromagnets in our tests, so it is as sure as the calculated order and structure."}, "notes": ["These values belong to the calculated collinear order, which may well not be the real one, and another order would have others.", "The remaining notes are on the crystal's structure and ground state.", "In our tests on oxides, the gap in r²SCAN with a U missed measured ones by 0.5 eV on average, and was about as often too wide as too narrow.", "r²SCAN+U can choose the wrong magnetic order, or give one to a crystal that really has none."], "values": {"is_altermagnet": false, "largest_spin_moment_within_a_sphere_μB": 1.04}, "structure": {"cell": {"a": 4.976, "b": 8.659, "c": 5.019, "beta": 109.54}, "sites": [["Li", "2a", 0, 0, 0], ["Li", "2a", 0, 0.3276, 0], ["Li", "2a", 0, 0.6722, 0], ["Li", "2b", 0, 0.1653, 0.5], ["Co", "2b", 0, 0.8328, 0.5], ["Pd", "2b", 0, 0.4998, 0.5], ["O", "4c", 0.223, 0.6742, 0.7312], ["O", "4c", 0.2371, 0.8372, 0.2746], ["O", "4c", 0.2399, 0.9851, 0.7291]], "relaxed_in": "r²SCAN+U (U = 2.3 eV on Co)", "starting_structure": "a calculated one from the Open Quantum Materials Database"}, "ground_state": {"method": "r²SCAN+U", "program": "dft", "energy_above_hull_meV_per_atom": 9, "magnetic_order": "antiferromagnetic"}, "notes_on_the_results": {"notes": ["In the calculated order, spins are opposed in all of the Co–Co pairs at 4.98 Å and in half at 4.99 Å. The real crystal's pattern can be another.", "It isn't an altermagnet, since a translation takes one spin's atoms to the other's, which makes the two spins' bands the same at every k-point. None of the orders that were searched is one."]}}